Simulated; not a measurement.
{"formula": "BaTaAsO6", "space_group": "P312", "property": "electronic permittivity and Born charges", "method": {"name": "HSE06 perturbation theory, with the ions held, on the structure from r²SCAN", "program": "dft", "known_error": "In our tests of HSE06 on 19 crystals without moments, the electronic permittivity was typically 2% from the measured one, and at worst 35% too low."}, "notes": ["The indices and the reflectance, at normal incidence, hold well below the gap and above the vibrations, and the polarisability is by Clausius and Mossotti's relation. A single permittivity is a mean over directions, and the single index and the reflectance follow from the mean electronic permittivity. The principal indices are listed lowest first, and the birefringence is their spread.", "Tensors have x along a and y in the plane of a and b, and a Born tensor is that of the atom at its site's listed position, with a row for each direction of the field.", "The structure's stability wasn't tested in HSE06.", "The values leave out spin–orbit coupling.", "The remaining notes are on the crystal's structure and ground state.", "In a wide-gap oxide of Ti, V, Nb, Ta, Mo or W, the gap in r²SCAN is typically 0 to 15% below the measured edge of absorption, by our tests."], "structure": {"cell": {"a": 5.161, "c": 5.735}, "sites": [["Ba", "1a", 0, 0, 0], ["Ta", "1d", "1/3", "2/3", 0.5], ["As", "1f", "2/3", "1/3", 0.5], ["O", "6l", 0.4017, 0.0203, 0.3137]], "relaxed_in": "r²SCAN", "starting_structure": "a calculated one from the Alexandria database"}, "values": {"electronic_permittivity": 3.42, "refractive_index": 1.85, "principal_refractive_indices": [1.716, 1.914, 1.914], "birefringence": 0.198, "reflectance_below_the_gap": 0.089, "electronic_polarisability_Å3_per_formula_unit": 14.1, "electronic_permittivity_tensor": [[3.66, 0, 0], [0, 3.66, 0], [0, 0, 2.94]], "born_charges_e": [{"site": "Ba", "mean": 2.86, "tensor": [[2.5, 0, 0], [0, 2.5, 0], [0, 0, 3.58]]}, {"site": "Ta", "mean": 5.48, "tensor": [[6.44, 0, 0], [0, 6.44, 0], [0, 0, 3.58]]}, {"site": "As", "mean": 4.5, "tensor": [[5.43, 0, 0], [0, 5.43, 0], [0, 0, 2.64]]}, {"site": "O", "mean": -2.14, "tensor": [[-1.6, 0.3, -0.51], [0.19, -3.19, 0.24], [-0.53, 0.2, -1.63]]}]}, "ground_state": {"method": "r²SCAN", "program": "dft", "energy_above_hull_meV_per_atom": 70, "magnetic_order": "none"}, "run_times": {"this_property": ["HSE06 single point (9 atoms, 3×3×3 k-mesh): 13 s on 16 vCPUs (Intel Xeon).", "HSE06 DFPT permittivity and Born charges with their ground state (9 atoms, 3×3×3 k-mesh, further k-points of its own for the field's response): 41 s on 16 vCPUs (AMD EPYC).", "Together these used 14 vCPU-minutes."]}}